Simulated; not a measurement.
{"formula": "Ni3C", "space_group": "R-3c", "property": "surface energy and work function", "of": {"face": "(0 1 -1 2)", "termination": "half a plane of Ni, with Ni at 1.10 Å and C at 1.68 Å beneath it as cut"}, "method": {"name": "r²SCAN on a slab", "program": "dft", "known_error": "In our r²SCAN tests, work functions were 0.2 eV too low on average and up to 0.7 (37 faces of 16 crystals), and five elements' mean surface energies within 21% of measurement; compounds' are untested."}, "notes": ["The slab has no spin, so any moment that Ni would take up at the face is left out.", "The surface stress is rough: in our test on one face of a metal, it went from 0.8 to 1.9 N/m with the mesh and the thickness.", "The cut leaves half of one plane on each side, and a face that ends in a whole plane can have very different values.", "The cut breaks 61.3 Ni–Ni (2.58 to 2.65 Å) and 8.8 Ni–C (1.87 Å) bonds per nm², for the two new faces together.", "The slab is bare and stoichiometric. A learned potential (PET-OMat) chose its cut and starting positions, from which r²SCAN relaxed it. A reconstruction may have been missed, and no other thickness was tried."], "structure": {"cell": {"a": 4.551, "c": 12.817}, "sites": [["Ni", "18e", 0.3273, 0, 0.25], ["C", "6b", 0, 0, 0]], "relaxed_in": "r²SCAN", "starting_structure": "a calculated one from the Materials Project", "slab": {"atoms": 64, "thickness_A": 13.4, "surface_cell": {"a": 5.02, "b": 9.1, "gamma": 90.0}}}, "values": {"surface_energy_J_per_m2": 2.05, "work_function_eV": 4.64, "tensile_surface_stress_averaged_over_directions_N_per_m": 1.6, "outer_atoms_move_out_from_slab_middle_A": {"Ni": -0.16}}, "ground_state": {"method": "r²SCAN", "program": "dft", "energy_above_hull_meV_per_atom": 76, "magnetic_order": "none"}, "notes_on_the_results": {"notes": ["Another cut of this face gives 2.0 J/m², as the mean of its two sides."]}, "run_times": {"this_property": ["The learned potential PET-OMat, first guess at the structure, which DFT may not use (8 atoms): 7 s on 4 vCPUs (AMD EPYC).", "The learned potential PET-OMat, screening and relaxations of candidate slabs, 3 runs (at most 112 atoms): from 42 s (1 face) to 4.4 min (13 faces) on 16 vCPUs (Intel Xeon), summing to 5.8 min.", "r²SCAN relaxation in a fixed cell, 5 runs (cell with vacuum): from 44 s (24 atoms, 64 k-points, 4 steps) to 11 min (64 atoms, 32 k-points, 5 steps) on 16 vCPUs (AMD EPYC), summing to 29 min.", "r²SCAN single point, 8 runs: from 21 s (24 atoms, 144 k-points, cell with vacuum) to 3.7 min (64 atoms, 66 k-points, cell with vacuum) on 16 vCPUs (AMD EPYC), summing to 12 min.", "r²SCAN single point, 2 runs (8 atoms): 76 s (2,304 k-points) and 2.8 min (2,640 k-points) on 4 vCPUs (AMD EPYC).", "Together these used 13 vCPU-hours.", "These runs were for 5 cuts of its faces together."]}}